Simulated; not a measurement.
{"property": "hyperfine couplings of a paramagnetic defect, as ESR and ENDOR would see them", "host": "hexagonal La₂O₃", "formula": "La2O3", "defect": "Al on a site of La next to an interstitial O", "symbol": "Al_La–O_i", "charge": 1, "spin_S": "1/2", "method": "Every coupling is calculated by DFT, and not measured, in the plane-wave PAW program VASP 6.6.1 (a patched build), with the tensors as in Szász, Hornos, Marsman and Gali (Phys. Rev. B 88, 075202). Each is under its method's name: the screened hybrid HSE06; DD-PBE0, an unscreened hybrid with a share of 1/ε∞ = 0.225 of exact exchange (with ε∞ from r²SCAN in our DFT code); the meta-GGA r²SCAN; or the GGA PBEsol. With less exact exchange a trapped carrier tends to spread further. The cell has 120 sites, on r²SCAN's lattice from our DFT code, with the Γ point alone, a cutoff of 400 eV and the PAW files Al_GW, La_GW and O. The starting structure and the spin came from an earlier search over sites, shapes and spins, in r²SCAN and HSE06 in our DFT code. HSE06 relaxed it at that spin, aiming at forces under 0.05 eV/Å. Each method was then made self-consistent at that one structure and spin, from HSE06's orbitals. The contact term includes VASP's perturbative term for the core's polarisation at O, which VASP finds with a GGA's potential in every method. It leaves out the frozen core's polarisation at Al and La. No quadrupole coupling is given for La, as the field gradient there depends too much on the PAW file or on spin–orbit coupling. The calculation is scalar-relativistic, with no spin–orbit coupling, and so has no g shift and no orbital term. It has no vibrations either. Nuclear spins, moments and abundances are from EasySpin's table, after Stone (IAEA INDC(NDS)-0658 and 0650).", "lab_check": "For nuclei other than transition-metal guests' own, the method passed its check against 73 measured couplings of 45 centres: HSE06's median error in a coupling's size was 7%, with 65 within 30%. DD-PBE0's was 7%, r²SCAN's 10% and PBEsol's 19%. HSE06's median error in 16 measured quadrupole couplings' sizes was 8%, and 58 of 71 centres had the point group of their source's model. Signs weren't checked, and many of the measured values were read from abstracts or from others' tables. Another 8 measured centres have no finished calculation.", "known_error": "In tests in HSE06 on a few centres, the largest coupling of the atom with the most spin changed by up to 7% in a cell twice as large (5 centres, in SiC, AlN, Si₃N₄ and HfO₂), by up to 3% with a higher cutoff and finer grids (9 centres), and by under 1% when relaxed further (10). In the first two of those tests, weaker couplings changed by up to 11% and 6%. All of those were at the Γ point. For five more centres in smaller cells of InGaZnO₄, In₂O₃ and ZnO, three of them at a mean-value point, the higher cutoff and finer grids changed none by over 4%. In narrower gaps the spin reaches further, and the errors are larger: for Se⁺ in Si, in PBEsol, 512 sites on a mesh changed the nearest Si's coupling by about 20%, and a weaker one by over a factor of two. Each PAW file was tested on a few small radicals or free ions, against all-electron X2C in PySCF in the same functional, with the coupling's operator by our own code. Each isotope below has VASP's error in a for the worst test with s-like spin, and for the worst with pure p or d spin, whose a comes from polarisation alone, where there was such a test. Those errors are percentages of the all-electron HSE06 value, and a positive one lies on the side away from zero. With p or d spin, much of r²SCAN's and PBEsol's difference from HSE06 in a is this error in the core's treatment, so b and the atoms' spins compare the functionals more fairly. The field gradients weren't tested in that way. Quadrupole couplings of B, Zn, Ga, Ge and In may be somewhat off. Searching 61 defects again, with three times the random moves, found a lower state at 7 of their 183 stable charges (4%).", "definitions": "Couplings are for H = S·A·I, with the state's whole spin S, and include the sign of the isotope's magnetic moment. The isotropic part a is the contact term. The axial part b is half of the dipolar principal value of largest size, so an axial tensor has a + 2b along its axis and a − b across it. At g = 2, 28.0 MHz splits a line by 1 mT. Vzz is the electric field gradient's principal value of largest size, and η is |Vxx − Vyy|/|Vzz|. In the methods other than HSE06, b and Vzz are from the principal values whose axes lie nearest to HSE06's. An atom's spin is the net spin, in electrons, of all the space that is nearer to it than to any other atom, so a vacancy's is shared among its neighbours. The parts by angular momentum are those within its PAW sphere, which misses much of a diffuse orbital and can take in some of a neighbour's. Places are in Å from the defect's middle. They and the axes are in the Cartesian frame of the primitive cell below. A small v is a vacancy.", "notes": ["The quadrupole coupling of Al may be somewhat too small, through its PAW file."], "structure_in_HSE06": {"in_words": "One Al lies 0.87 Å from a 7-fold site of La, with 5 O at 1.80 to 2.33 Å. One O lies between the sites, with 1 O at 1.34 Å and 3 La at 2.57 to 3.18 Å. Those two atoms are 2.33 Å apart.", "atoms_as_element_x_y_z_spin": ["Al -0.50 0.10 -1.05 -0.01", "O 0.50 -0.10 1.05 0.56", "O 1.39 -1.09 1.27 0.29", "O -2.05 1.00 -0.80 0.00", "O -0.52 -1.71 -0.94 0.00", "O 1.05 1.06 -0.98 0.11", "O -0.54 0.14 -2.89 0.00", "La 1.39 1.43 2.91 0.00", "O -0.54 0.17 3.53 0.03", "La -0.70 -2.12 2.86 0.00", "O -0.48 2.84 1.42 0.00", "La 3.38 0.21 -0.26 0.00", "La -0.58 -2.16 -3.42 0.00", "La 1.45 1.30 -3.43 0.00", "La -2.54 1.26 -3.38 0.00", "O -2.76 -1.23 1.48 0.00", "La 1.36 -3.28 -0.30 0.00", "O 3.17 2.30 1.21 0.00", "O 3.32 0.14 3.49 0.00", "La -2.50 1.26 2.84 0.00"]}, "spin_on_all_atoms_by_element": {"HSE06": {"Al": -0.01, "La": -0.01, "O": 1.01}, "DD-PBE0": {"Al": -0.01, "La": -0.01, "O": 1.01}, "r²SCAN": {"Al": -0.01, "La": 0.0, "O": 1.01}, "PBEsol": {"Al": 0.0, "La": 0.01, "O": 1.0}}, "isotopes": {"¹⁷O": {"I": "5/2", "γ/2π_MHz/T": -5.774, "Q_barn": -0.0256, "natural_abundance_percent": 0.038, "tests_on_radicals": {"with s-like spin": {"all_electron_a_in_HSE06_MHz": -275, "VASP's_error_percent": {"HSE06": 3, "r²SCAN": 15, "PBEsol": 6}}, "with pure p spin": {"all_electron_a_in_HSE06_MHz": -58.8, "VASP's_error_percent": {"HSE06": 5, "r²SCAN": 69, "PBEsol": 19}}, "VASP's_error_in_b_in_HSE06_percent": 2}}, "²⁷Al": {"I": "5/2", "γ/2π_MHz/T": 11.103, "Q_barn": 0.1466, "natural_abundance_percent": 100.0, "tests_on_radicals": {"with s-like spin": {"all_electron_a_in_HSE06_MHz": 640, "VASP's_error_percent": {"HSE06": -1, "r²SCAN": -5, "PBEsol": 0}}, "with pure p spin": {"all_electron_a_in_HSE06_MHz": -118, "VASP's_error_percent": {"HSE06": 4, "r²SCAN": 11, "PBEsol": -4}}, "VASP's_error_in_b_in_HSE06_percent": 0}}, "¹³⁹La": {"I": "7/2", "γ/2π_MHz/T": 6.061, "Q_barn": 0.2, "natural_abundance_percent": 99.91, "tests_on_radicals": {"with pure d spin": "none", "with s-like spin": {"all_electron_a_in_HSE06_MHz": 2920, "VASP's_error_percent": {"HSE06": -8, "r²SCAN": -11, "PBEsol": -17}}, "VASP's_error_in_b_in_HSE06_percent": -2}}}, "about_the_shells": "No symmetry was imposed on the runs. The approximate point group has those of the crystal's operations that keep the nearby atoms within 0.07 Å (0.2 Å in a flexible network, if its bonds match), and the main spins and their couplings within 15%, in HSE06 or on a mesh if one was run. Spins and tensors are averaged over it, since the supercell and its k-point often have less symmetry than the defect. Where they split like nuclei by more than that, the group found is too low. A shell is the nuclei of one element that lie about as far from the defect's middle and whose principal values match within about 5% of the largest, by symmetry or by chance. Its values are their mean, and its place, neighbours and axis are those of one of them. Only the defect's own atoms, those with the most spin and the most strongly coupled are given, and none that lies nearly as close to the defect's image in the next cell. The values are for one frozen structure, whose spin can be gathered on fewer atoms than ESR finds. A real centre that hops or tunnels between like distortions shows their average, and one on another of the host's sites may differ.", "approximate_point_group": "C1", "shells": [{"nucleus": "¹⁷O", "count": 1, "role": "the defect's own and the one with the most spin in HSE06", "place_Å": "0.50 -0.10 1.05", "neighbours": "1 O at 1.34 Å and 3 La at 2.57 to 3.18 Å", "spin_on_each_atom": {"HSE06": 0.555, "DD-PBE0": 0.549, "r²SCAN": 0.506, "PBEsol": 0.459}, "spin_in_its_sphere_in_HSE06": {"s": 0.01, "p": 0.485}, "isotropic_a_MHz": {"HSE06": -49.7, "DD-PBE0": -46.3, "r²SCAN": -74.9, "PBEsol": -24.5}, "core's_part_of_a_in_HSE06_MHz": 84.1, "axial_b_MHz": {"HSE06": -99.8, "DD-PBE0": -98.7, "r²SCAN": -91.8, "PBEsol": -80.7}, "principal_values_in_HSE06_MHz": [-249, 51.1, 49.1], "axis_of_b_in_HSE06": "-0.52 -0.32 0.79", "quadrupole_coupling_eQVzz/h_MHz": {"HSE06": 16.0, "DD-PBE0": 15.9, "r²SCAN": 15.2, "PBEsol": 14.0}, "η_in_HSE06": 0.75}, {"nucleus": "²⁷Al", "count": 1, "role": "the defect's own", "place_Å": "-0.50 0.10 -1.05", "from_the_nearest_atom_with_the_most_spin_Å": 2.33, "neighbours": "4 O at 1.80 to 1.84 Å", "spin_on_each_atom": {"HSE06": -0.005, "DD-PBE0": -0.005, "r²SCAN": -0.006, "PBEsol": -0.004}, "spin_in_its_sphere_in_HSE06": {"s": -0.001, "p": -0.002, "d": -0.001}, "isotropic_a_MHz": {"HSE06": -10.8, "DD-PBE0": -10.7, "r²SCAN": -10.5, "PBEsol": -9.37}, "axial_b_MHz": {"HSE06": 0.5, "DD-PBE0": 0.5, "r²SCAN": 0.43, "PBEsol": 0.49}, "principal_values_in_HSE06_MHz": [-11.5, -11.1, -9.8], "axis_of_b_in_HSE06": "0.41 -0.24 0.88", "quadrupole_coupling_eQVzz/h_MHz": {"HSE06": 8.75, "DD-PBE0": 8.71, "r²SCAN": 8.32, "PBEsol": 8.14}, "η_in_HSE06": 0.15}, {"nucleus": "¹⁷O", "count": 1, "place_Å": "1.39 -1.09 1.27", "from_the_nearest_atom_with_the_most_spin_Å": 1.34, "neighbours": "1 O at 1.34 Å and 5 La at 2.69 to 3.00 Å", "spin_on_each_atom": {"HSE06": 0.294, "DD-PBE0": 0.294, "r²SCAN": 0.278, "PBEsol": 0.271}, "spin_in_its_sphere_in_HSE06": {"s": 0.005, "p": 0.24}, "isotropic_a_MHz": {"HSE06": -28.1, "DD-PBE0": -26.0, "r²SCAN": -38.7, "PBEsol": -11.5}, "core's_part_of_a_in_HSE06_MHz": 42.6, "axial_b_MHz": {"HSE06": -53.6, "DD-PBE0": -53.3, "r²SCAN": -49.8, "PBEsol": -45.8}, "principal_values_in_HSE06_MHz": [-135, 28.0, 23.2], "axis_of_b_in_HSE06": "-0.52 -0.33 0.79", "quadrupole_coupling_eQVzz/h_MHz": {"HSE06": -15.2, "DD-PBE0": -15.2, "r²SCAN": -15.2, "PBEsol": -14.3}, "η_in_HSE06": 0.71}, {"nucleus": "¹⁷O", "count": 1, "place_Å": "1.05 1.06 -0.98", "from_the_nearest_atom_with_the_most_spin_Å": 2.4, "neighbours": "1 Al at 1.83 Å and 3 La at 2.49 to 2.58 Å", "spin_on_each_atom": {"HSE06": 0.107, "DD-PBE0": 0.11, "r²SCAN": 0.137, "PBEsol": 0.145}, "spin_in_its_sphere_in_HSE06": {"s": 0.004, "p": 0.095}, "isotropic_a_MHz": {"HSE06": -23.4, "DD-PBE0": -22.8, "r²SCAN": -29.9, "PBEsol": -19.2}, "core's_part_of_a_in_HSE06_MHz": 15.6, "axial_b_MHz": {"HSE06": -18.3, "DD-PBE0": -18.7, "r²SCAN": -22.5, "PBEsol": -22.5}, "principal_values_in_HSE06_MHz": [-60.1, -5.25, -4.87], "axis_of_b_in_HSE06": "-0.10 -0.41 0.91", "quadrupole_coupling_eQVzz/h_MHz": {"HSE06": -1.5, "DD-PBE0": -1.49, "r²SCAN": -1.51, "PBEsol": -1.51}, "η_in_HSE06": 0.67}, {"nucleus": "¹³⁹La", "count": 1, "place_Å": "1.45 1.30 -3.43", "from_the_nearest_atom_with_the_most_spin_Å": 4.79, "neighbours": "7 O at 2.34 to 2.72 Å", "spin_on_each_atom": {"HSE06": 0.004, "DD-PBE0": 0.004, "r²SCAN": 0.006, "PBEsol": 0.007}, "spin_in_its_sphere_in_HSE06": {"p": 0.001, "d": 0.002}, "isotropic_a_MHz": {"HSE06": 16.7, "DD-PBE0": 17.5, "r²SCAN": 23.5, "PBEsol": 19.1}, "axial_b_MHz": {"HSE06": 3.66, "DD-PBE0": 3.79, "r²SCAN": 5.07, "PBEsol": 6.0}, "principal_values_in_HSE06_MHz": [24.1, 13.1, 13.1], "axis_of_b_in_HSE06": "-0.18 0.00 0.98"}, {"nucleus": "¹⁷O", "count": 1, "place_Å": "-0.54 0.17 3.53", "from_the_nearest_atom_with_the_most_spin_Å": 2.71, "neighbours": "4 La at 2.36 to 2.41 Å and 1 O at 2.71 Å", "spin_on_each_atom": {"HSE06": 0.033, "DD-PBE0": 0.034, "r²SCAN": 0.044, "PBEsol": 0.05}, "spin_in_its_sphere_in_HSE06": {"s": 0.001, "p": 0.031}, "isotropic_a_MHz": {"HSE06": -6.56, "DD-PBE0": -6.34, "r²SCAN": -8.95, "PBEsol": -5.38}, "core's_part_of_a_in_HSE06_MHz": 5.02, "axial_b_MHz": {"HSE06": -6.02, "DD-PBE0": -6.14, "r²SCAN": -7.62, "PBEsol": -8.0}, "principal_values_in_HSE06_MHz": [-18.6, -0.58, -0.5], "axis_of_b_in_HSE06": "-0.19 0.11 0.98", "quadrupole_coupling_eQVzz/h_MHz": {"HSE06": -0.35, "DD-PBE0": -0.36, "r²SCAN": -0.49, "PBEsol": -0.6}, "η_in_HSE06": 0.73}, {"nucleus": "¹³⁹La", "count": 1, "place_Å": "-0.70 -2.12 2.86", "from_the_nearest_atom_with_the_most_spin_Å": 2.97, "neighbours": "8 O at 2.31 to 2.97 Å", "spin_on_each_atom": {"HSE06": -0.003, "DD-PBE0": -0.003, "r²SCAN": -0.002, "PBEsol": 0.0}, "spin_in_its_sphere_in_HSE06": {"p": -0.001, "d": -0.002}, "isotropic_a_MHz": {"HSE06": -12.1, "DD-PBE0": -11.4, "r²SCAN": -9.47, "PBEsol": -5.67}, "axial_b_MHz": {"HSE06": -1.84, "DD-PBE0": -1.78, "r²SCAN": -1.35, "PBEsol": -0.99}, "principal_values_in_HSE06_MHz": [-15.8, -11.6, -8.97], "axis_of_b_in_HSE06": "-0.38 -0.58 0.71"}, {"nucleus": "¹³⁹La", "count": 1, "place_Å": "-0.55 0.17 5.95", "from_the_nearest_atom_with_the_most_spin_Å": 5.02, "neighbours": "7 O at 2.34 to 2.82 Å", "spin_on_each_atom": {"HSE06": 0.001, "DD-PBE0": 0.002, "r²SCAN": 0.002, "PBEsol": 0.003}, "spin_in_its_sphere_in_HSE06": {"p": 0.001}, "isotropic_a_MHz": {"HSE06": 9.95, "DD-PBE0": 10.4, "r²SCAN": 14.1, "PBEsol": 12.9}, "axial_b_MHz": {"HSE06": 1.65, "DD-PBE0": 1.7, "r²SCAN": 2.37, "PBEsol": 3.01}, "principal_values_in_HSE06_MHz": [13.2, 8.34, 8.26], "axis_of_b_in_HSE06": "0.06 0.02 1.00"}], "agreement_between_methods": {"about": "Each is against HSE06. The overlap is 1 − Σ|s − s′|/Σ(|s| + |s′|) over all atoms, and is 1 where their spins are the same. The counts and the mean are over the shells above that have a principal value of 5 MHz or more in HSE06, and the mean is of the changes' sizes, in the principal value whose axis lies nearest to that of HSE06's largest. DD-PBE0 has nearly HSE06's share of exact exchange in this host, so their agreement is little test.", "DD-PBE0": {"overlap_of_the_atoms'_spins": 0.99, "shells_with_the_same_sign_of_a": "8 of 8", "same_strongest_shell": true, "mean_change_in_the_largest_principal_value_percent": 2}, "r²SCAN": {"overlap_of_the_atoms'_spins": 0.94, "shells_with_the_same_sign_of_a": "8 of 8", "same_strongest_shell": true, "mean_change_in_the_largest_principal_value_percent": 21}, "PBEsol": {"overlap_of_the_atoms'_spins": 0.88, "shells_with_the_same_sign_of_a": "8 of 8", "same_strongest_shell": true, "mean_change_in_the_largest_principal_value_percent": 26}}, "host_crystal": {"space_group": "P-3m1", "primitive_cell_Å": ["3.9352 0.0000 0.0000", "-1.9676 3.4080 0.0000", "0.0000 0.0000 6.1270"], "supercell_matrix": [[2, 4, 0], [2, -2, 0], [-1, -2, -2]], "nearest_image_Å": 13.6}, "run_times": ["a rough start in PBEsol or PBEsol+U, an HSE06 relaxation, and the couplings in HSE06 and then in the three other methods, in VASP (121 atoms): 8,935 s on 16 vCPUs (Intel Xeon)."]}